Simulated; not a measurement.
{"formula": "Ca2BiNbO6", "space_group": "Cmc2_1", "property": "band gap", "method": {"name": "HSE06, without phonons or spin–orbit coupling, but for the values that name the coupling", "program": "dft"}, "notes": ["HSE06's band edges were sought on its k-mesh, at points where the ground state's bands lie at or near their edges, and where its own levels pointed to a narrower gap. So a place that symmetry doesn't fix is usually taken from those bands, and is only rough.", "The change that spin–orbit coupling makes to the gap is from HSE06 made self-consistent with it.", "Coordinates of k are in the reciprocal axes of the conventional cell."], "structure": {"cell": {"a": 8.998, "b": 12.129, "c": 5.645}, "sites": [["Ca", "8b", 0.197, 0.1044, 0], ["Bi", "4a", 0, 0.4127, 0.0168], ["Nb", "4a", 0, 0.186, 0.4606], ["O", "4a", 0, 0.0499, 0.3107], ["O", "4a", 0, 0.1849, 0.7907], ["O", "8b", 0.1518, 0.4943, 0.7553], ["O", "8b", 0.1643, 0.2528, 0.3299]], "relaxed_in": "r²SCAN", "starting_structure": "a calculated one from the Open Quantum Materials Database"}, "values": {"band_gap_eV": 4.33, "gap_type": "indirect, but nearly direct", "valence_top_at": "zone-boundary point k = (0, 1, 0)", "conduction_bottom_at": "near k = (0.57, 0.1, 0)", "least_direct_gap_eV": 4.36, "least_direct_gap_at": "zone-boundary point k = (0.5, 0.5, 0)", "band_gap_with_spin_orbit_eV": 3.92, "gap_type_with_spin_orbit": "indirect", "least_direct_gap_with_spin_orbit_eV": 3.95}, "ground_state": {"method": "r²SCAN", "program": "dft", "energy_above_hull_meV_per_atom": 40, "band_gap_eV": 3.64, "band_gap_with_spin_orbit_eV": 3.24, "magnetic_order": "none"}, "notes_on_the_results": {"on_the_method": {"known_error": "In our tests on 35 oxides of early transition metals to which it gave over 4 eV, HSE06's gap was always wider than the measured one, mostly an edge of absorption, by 1.0 eV on average."}}, "run_times": {"this_property": ["HSE06 single point with band energies, 2 runs (20 atoms): 41 s (36 k-points, bands at 3 k-points) and 45 s (3×3×3 k-mesh, bands at 4 k-points) on 16 vCPUs (AMD EPYC).", "HSE06+SOC single point with band energies (20 atoms, 3×3×3 k-mesh, bands at 4 k-points): 3.3 min on 32 vCPUs (AMD EPYC).", "Together these used 2.2 vCPU-hours."]}}